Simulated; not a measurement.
{"formula": "Ca2CuSi", "space_group": "R3m", "property": "orbital make-up of the electronic states", "method": {"name": "r²SCAN+rVV10, with Löwdin's projections of the states", "program": "our DFT code", "known_error": "In our tests on 61 crystals, our DFT code and VASP agreed within 0.05 eV on a centre and 1 point on a share nine times in ten, but another choice of orbitals often changes a share by 10 to 60% of itself, and typically moves a centre by 0.1 eV, or by 0.3 for an early metal's d and 0.7 for a metal's p."}, "notes": ["Our DFT code projects the states on free atoms' orbitals, made orthogonal by Löwdin's method, and our own script averages over energy, so counts and shares are approximate."], "caution": "The crystal's structure or ground state is in some doubt; see the notes after the results.", "values": {"filled_shells": null, "shares_at_the_fermi_level_percent": null}, "structure": {"cell": {"a": 4.081, "c": 22.419}, "sites": [["Ca", "3a", 0, 0, 0], ["Ca", "3a", 0, 0, 0.173], ["Cu", "3a", 0, 0, 0.4196], ["Si", "3a", 0, 0, 0.7536]], "relaxed_in": "r²SCAN+rVV10", "starting_structure": "a calculated one from the Alexandria database"}, "ground_state": {"method": "r²SCAN+rVV10", "program": "our DFT code", "energy_above_hull_meV_per_atom": 50, "magnetic_order": "ferromagnetic", "kind_of_order_is_decided_in_this_method": false}, "notes_on_the_results": {"notes": ["A run for this analysis departs from the ground state's: a moment differs by 0.17 μB. So one of the two isn't converged, or they are in different states. For that reason its figures, which follow, don't count as the crystal's values. Filled states per atom, of the shells that this analysis covers, with their centre, and in brackets their mean energies around the 10% and the 90% mark: Cu 3d, 9.8 electrons at −3.54 eV (−4.18 to −2.69); Si 3p, 4.1 electrons at −2.35 eV (−4.71 to −0.52). Energies are from the Fermi level, and states are counted down to −12 eV, or −17 for Si 3p. A shell may have gaps between its marks, and a little weight in a distant band can pull either one far out.", "A run for this analysis departs from the ground state's: a moment differs by 0.17 μB. So one of the two isn't converged, or they are in different states. For that reason its figures, which follow, don't count as the crystal's values. States at the Fermi level, per eV and per atom of each element: Ca 3d 0.636, Cu 3d 0.132 and Si 3p 0.627. So the states there are 43% Ca 3d, 5% Cu 3d, 21% Si 3p and 31% in other orbitals. The d shell of Ca is wide enough to take in part of its neighbours' states, so its share can be too high. All the states, of both spins, per eV and atom: 0.731 at the Fermi level. Below it they average 0.631 over 0.3 eV and 0.584 over 1.5 eV, and above it 0.602 and 0.612. Within 1.5 eV of the Fermi level, and averaged over about 0.1 eV, that density is highest (0.86) at +1.30 eV. It is lowest (0.37) at −0.60 eV.", "The remaining notes are on the crystal's structure and ground state.", "The magnetic order is undecided, since a rougher run with opposed spins, which are slight within the atomic spheres, ended near or below parallel spins and wasn't followed up. DFT often gives a metal weak moments that the real one lacks, so this one's may not be real."]}, "run_times": {"this_property": ["Our DFT code, r²SCAN+rVV10 single point with density of states, 4 runs (4 atoms, 19×19×19 k-mesh for the density of states, spin-polarised): from 66 s (10×10×10 k-mesh) to 2.6 min (15×15×15 k-mesh) on 16 vCPUs, summing to 7.4 min.", "Of these, the runs added for the analysis of the shells (methods run: r²SCAN+rVV10) used 60 vCPU-minutes.", "Of these, the runs added for the analysis of the Fermi level (methods run: r²SCAN+rVV10) used 58 vCPU-minutes.", "A calculation may also rest on runs that weren't added for it."]}}